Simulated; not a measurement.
{"formula": "CaTeO4", "space_group": "Pbcn", "property": "phonon spectrum", "method": {"name": "harmonic phonons by finite displacements in r²SCAN", "program": "The DFT code for the forces and phonopy 4.13 for the interpolation, with our own scripts for the force constants and sums", "known_error": "In our tests of r²SCAN on insulators without moments, the highest optical frequency at Γ, without any longitudinal shift, was typically 1.3% from the measured one (91 crystals) and the entropy at 298 K 1.2% (62), with nine in ten within about 6 and 4%, but one soft polar mode was 30% too low."}, "notes": ["The force constants are from frozen waves at 10 distinct wavevectors, on a superlattice that is at least 14 Å across.", "The LO–TO splitting is from Born charges and ε∞ found by perturbation theory with r²SCAN.", "The optical frequencies at Γ are without the shift of the longitudinal modes.", "The sums over the modes are given whether or not the crystal survives to each temperature, and leave out anharmonicity and thermal expansion.", "An instability between the calculated wavevectors could be missed, as could a weak one to a uniform strain.", "The Debye temperature is that of a Debye spectrum with the same mean frequency, and can lie far from the usual one, which rests on the sound waves.", "The dispersion's lines are in the reciprocal axes of the conventional cell, and run from Γ up to the wave that doubles the primitive cell. A point with * is interpolated, which is least sure for the lowest branches, and can make a real mode imaginary. At ζ = 0 the longitudinal modes have their shift for that direction.", "Wavevectors q are in the reciprocal axes of the conventional cell.", "The values leave out spin–orbit coupling.", "The remaining notes are on the crystal's structure and ground state.", "The gap in r²SCAN is typically 20 to 30% too narrow, by our tests."], "caution": "The crystal's structure or ground state is in some doubt; see the notes after the results.", "structure": {"cell": {"a": 5.233, "b": 12.689, "c": 5.005}, "sites": [["Ca", "4c", 0, 0.1697, 0.25], ["Te", "4c", 0, 0.4278, 0.25], ["O", "8d", 0.2021, 0.4559, 0.572], ["O", "8d", 0.2198, 0.327, 0.1159]], "relaxed_in": "r²SCAN", "starting_structure": "a calculated one from the Materials Project"}, "values": {"has_imaginary_modes": false, "highest_frequency_cm-1": 803, "optical_frequencies_at_gamma_cm-1": [61, 66, 84, 86, 116, 148, 148, 163, 166, 167, 170, 186, 187, 202, 205, 205, 205, 211, 230, 232, 236, 237, 249, 252, 259, 274, 279, 279, 279, 287, 292, 303, 304, 330, 340, 353, 361, 375, 380, 383, 393, 432, 450, 450, 467, 502, 504, 534, 541, 545, 550, 556, 581, 582, 584, 638, 656, 659, 671, 684, 684, 724, 725, 733, 734, 761, 791, 797, 798], "highest_longitudinal_frequency_at_gamma_cm-1": 803, "frequencies_at_zone_boundary_cm-1": {"q = (0, 1/2, 0)": [33, 33, 43, 43, 77, 77, 93, 93, 142, 142, 165, 165, 180, 180, 183, 183, 192, 192, 208, 208, 221, 221, 236, 236, 256, 256, 259, 259, 279, 279, 282, 282, 289, 289, 304, 304, 336, 336, 357, 357, 380, 380, 394, 394, 439, 439, 482, 482, 503, 503, 543, 543, 543, 543, 582, 582, 584, 584, 658, 658, 672, 672, 684, 684, 724, 724, 734, 734, 793, 793, 802, 802], "q = (1/2, 1/2, 0)": [58, 58, 84, 84, 107, 107, 132, 132, 156, 156, 169, 169, 177, 177, 182, 182, 186, 186, 207, 207, 210, 210, 237, 237, 237, 237, 263, 263, 265, 265, 279, 279, 286, 286, 312, 312, 327, 327, 370, 370, 376, 376, 400, 400, 433, 433, 454, 454, 504, 504, 527, 527, 544, 544, 558, 558, 625, 625, 637, 637, 655, 655, 688, 688, 754, 754, 763, 763, 774, 774, 784, 784], "q = (1/2, 0, 0)": [74, 74, 78, 78, 97, 97, 132, 132, 158, 158, 167, 167, 179, 179, 180, 180, 188, 188, 204, 204, 217, 217, 229, 229, 243, 243, 255, 255, 267, 267, 279, 279, 294, 294, 311, 311, 327, 327, 370, 370, 376, 376, 400, 400, 433, 433, 454, 454, 504, 504, 527, 527, 542, 542, 559, 559, 627, 627, 635, 635, 655, 655, 688, 688, 752, 752, 767, 767, 772, 772, 784, 784], "q = (1/2, 0, 1/2)": [74, 74, 74, 74, 101, 101, 101, 101, 153, 153, 153, 153, 183, 183, 183, 183, 194, 194, 194, 194, 239, 239, 239, 239, 250, 250, 250, 250, 275, 275, 275, 275, 299, 299, 299, 299, 331, 331, 331, 331, 399, 399, 399, 399, 447, 447, 447, 447, 533, 533, 533, 533, 565, 565, 565, 565, 620, 620, 620, 620, 675, 675, 675, 675, 742, 742, 742, 742, 776, 776, 776, 776], "q = (0, 0, 1/2)": [76, 76, 93, 93, 108, 108, 114, 114, 149, 149, 164, 164, 185, 185, 191, 191, 200, 200, 207, 207, 218, 218, 220, 220, 250, 250, 267, 267, 270, 270, 274, 274, 279, 279, 288, 288, 335, 335, 337, 337, 398, 398, 401, 401, 450, 450, 462, 462, 535, 535, 546, 546, 549, 549, 559, 559, 631, 631, 641, 641, 670, 670, 672, 672, 745, 745, 752, 752, 771, 771, 778, 778], "q = (1/2, 1/2, 1/2)": [76, 76, 76, 76, 97, 97, 97, 97, 154, 154, 154, 154, 180, 180, 180, 180, 200, 200, 200, 200, 238, 238, 238, 238, 243, 243, 243, 243, 278, 278, 278, 278, 299, 299, 299, 299, 331, 331, 331, 331, 398, 398, 398, 398, 448, 448, 448, 448, 533, 533, 533, 533, 565, 565, 565, 565, 620, 620, 620, 620, 676, 676, 676, 676, 742, 742, 742, 742, 776, 776, 776, 776], "q = (0, 1/2, 1/2)": [82, 82, 82, 82, 113, 113, 113, 113, 156, 156, 156, 156, 189, 189, 189, 189, 209, 209, 209, 209, 212, 212, 212, 212, 259, 259, 259, 259, 270, 270, 270, 270, 286, 286, 286, 286, 337, 337, 337, 337, 400, 400, 400, 400, 455, 455, 455, 455, 543, 543, 543, 543, 551, 551, 551, 551, 636, 636, 636, 636, 671, 671, 671, 671, 748, 748, 748, 748, 775, 775, 775, 775]}, "dispersion_cm-1": {"(ζ, 0, 0)": {"ζ = 0": [0, 0, 0, 61, 66, 84, 86, 116, 147, 148, 163, 166, 170, 186, 186, 193, 202, 205, 205, 205, 211, 230, 232, 235, 237, 249, 252, 267, 274, 279, 279, 279, 292, 303, 304, 305, 330, 340, 361, 375, 376, 380, 383, 393, 432, 450, 450, 467, 502, 508, 534, 541, 545, 550, 556, 582, 584, 618, 638, 656, 659, 671, 684, 684, 725, 733, 734, 761, 787, 791, 797, 798], "ζ = 1/4*": [41, 59, 72, 75, 79, 99, 109, 113, 151, 153, 164, 169, 172, 180, 185, 193, 194, 200, 201, 209, 211, 223, 225, 234, 236, 248, 257, 265, 271, 272, 273, 274, 293, 305, 306, 309, 328, 334, 370, 371, 375, 377, 389, 399, 434, 447, 451, 452, 505, 506, 530, 530, 542, 544, 552, 573, 611, 624, 636, 651, 656, 657, 685, 687, 739, 745, 748, 759, 782, 789, 789, 790], "ζ = 1/2": [74, 74, 78, 78, 97, 97, 132, 132, 158, 158, 167, 167, 179, 179, 180, 180, 188, 188, 204, 204, 217, 217, 229, 229, 243, 243, 255, 255, 267, 267, 279, 279, 294, 294, 311, 311, 327, 327, 370, 370, 376, 376, 400, 400, 433, 433, 454, 454, 504, 504, 527, 527, 542, 542, 559, 559, 627, 627, 635, 635, 655, 655, 688, 688, 752, 752, 767, 767, 772, 772, 784, 784]}, "(0, ζ, 0)": {"ζ = 0": [0, 0, 0, 61, 66, 84, 86, 116, 147, 148, 163, 166, 167, 170, 186, 187, 202, 205, 205, 205, 211, 230, 232, 237, 241, 249, 259, 274, 279, 279, 279, 286, 287, 292, 303, 304, 330, 340, 353, 361, 375, 383, 393, 396, 432, 450, 467, 497, 502, 504, 534, 541, 545, 550, 581, 582, 584, 585, 656, 659, 671, 672, 684, 684, 724, 725, 733, 734, 791, 797, 798, 803], "ζ = 1/4*": [16, 22, 40, 51, 59, 90, 90, 105, 145, 145, 164, 164, 174, 174, 183, 187, 196, 200, 205, 209, 211, 232, 232, 240, 242, 251, 259, 273, 277, 279, 279, 286, 288, 291, 303, 304, 332, 339, 354, 360, 377, 382, 393, 395, 434, 445, 472, 492, 502, 504, 537, 541, 544, 548, 581, 582, 584, 585, 657, 658, 671, 672, 684, 684, 724, 725, 734, 734, 791, 795, 800, 803], "ζ = 1/2": [33, 33, 43, 43, 77, 77, 93, 93, 142, 142, 165, 165, 180, 180, 183, 183, 192, 192, 208, 208, 221, 221, 236, 236, 256, 256, 259, 259, 279, 279, 282, 282, 289, 289, 304, 304, 336, 336, 357, 357, 380, 380, 394, 394, 439, 439, 482, 482, 503, 503, 543, 543, 543, 543, 582, 582, 584, 584, 658, 658, 672, 672, 684, 684, 724, 724, 734, 734, 793, 793, 802, 802]}, "(0, 0, ζ)": {"ζ = 0": [0, 0, 0, 61, 66, 84, 86, 116, 147, 162, 163, 166, 167, 170, 187, 188, 202, 205, 205, 205, 211, 230, 232, 235, 237, 252, 256, 259, 274, 279, 279, 279, 287, 303, 304, 314, 330, 340, 353, 375, 380, 383, 393, 432, 440, 450, 450, 467, 504, 525, 534, 541, 545, 550, 556, 581, 584, 638, 651, 656, 659, 671, 684, 684, 724, 725, 734, 761, 771, 791, 797, 798], "ζ = 1/4*": [52, 53, 69, 85, 97, 100, 104, 104, 145, 154, 162, 162, 168, 174, 182, 190, 190, 204, 211, 213, 213, 225, 230, 235, 237, 250, 255, 265, 268, 277, 280, 281, 288, 296, 299, 299, 331, 340, 349, 353, 382, 396, 400, 414, 451, 454, 456, 456, 524, 525, 543, 543, 543, 547, 552, 579, 611, 637, 649, 651, 661, 662, 680, 682, 733, 734, 740, 764, 765, 784, 788, 788], "ζ = 1/2": [76, 76, 93, 93, 108, 108, 114, 114, 149, 149, 164, 164, 185, 185, 191, 191, 200, 200, 207, 207, 218, 218, 220, 220, 250, 250, 267, 267, 270, 270, 274, 274, 279, 279, 288, 288, 335, 335, 337, 337, 398, 398, 401, 401, 450, 450, 462, 462, 535, 535, 546, 546, 549, 549, 559, 559, 631, 631, 641, 641, 670, 670, 672, 672, 745, 745, 752, 752, 771, 771, 778, 778]}}, "density_of_states": {"bin_width_cm-1": 50, "percent_of_modes": [1, 7, 5, 12, 11, 12, 6, 5, 5, 3, 7, 4, 5, 6, 4, 7, 0]}, "mean_frequency_cm-1": 381, "mean_frequency_by_element_cm-1": {"Ca": 209, "Te": 252, "O": 457}, "debye_temperature_of_the_mean_frequency_K": 731, "widest_gap_cm-1": 36, "branch_groups": [{"branches": 36, "range_cm-1": [0, 314], "kinetic_energy_percent": {"O": 42, "Ca": 32, "Te": 26}}, {"branches": 28, "range_cm-1": [326, 688], "kinetic_energy_percent": {"O": 91}}, {"branches": 8, "range_cm-1": [724, 803], "kinetic_energy_percent": {"O": 91}}], "zero_point_energy_meV_per_atom": 70.9, "vibrational_free_energy_meV_per_atom": {"50 K": 71, "100 K": 69, "200 K": 61, "298 K": 45, "600 K": -38, "1000 K": -202}, "vibrational_entropy_J_per_K_mol_atoms": {"50 K": 1.2, "100 K": 4.4, "200 K": 12.0, "298 K": 18.6, "600 K": 33.2, "1000 K": 45.3}, "isochoric_heat_capacity_J_per_K_mol_atoms": {"50 K": 2.6, "100 K": 7.4, "200 K": 14.5, "298 K": 18.5, "600 K": 22.9, "1000 K": 24.1}, "isochoric_specific_heat_at_298_K_J_per_g_K": 0.479, "mean_on_site_force_constant_N_per_m": {"Ca": 118, "Te": 763, "O": 237}, "rms_displacement_along_one_axis_at_298_K_Å": {"Ca": 0.087, "Te": 0.067, "O": 0.09}, "rms_displacement_along_one_axis_at_0_K_Å": {"Ca": 0.049, "Te": 0.03, "O": 0.057}, "rms_displacement_by_axis_at_298_K_Å": {"Ca": {"a": 0.083, "b": 0.079, "c": 0.099}, "Te": {"a": 0.075, "b": 0.066, "c": 0.059}, "O": {"a": 0.094, "b": 0.087, "c": 0.09}}}, "ground_state": {"method": "r²SCAN", "program": "dft", "energy_above_hull_meV_per_atom": 0, "magnetic_order": "none"}, "notes_on_the_results": {"notes": ["The zone's boundary is listed only where a wave doubles the cell. The softest mode there has 54% of its kinetic energy on Te, 29% on O and 17% on Ca, and moves the atoms mostly along a.", "The remaining notes are on the crystal's structure and ground state.", "Learned potentials relaxed some other structures of this formula and put them higher, and DFT didn't calculate them, so one may still be lower."]}, "run_times": {"this_property": ["r²SCAN single point (24 atoms, 64 k-points): 24 s on 4 vCPUs (AMD EPYC).", "r²SCAN single point, 84 runs: from 12 s (24 atoms, 64 k-points) to 50 s (48 atoms, 32 k-points) on 16 vCPUs (AMD EPYC), summing to 35 min.", "r²SCAN single point, 36 runs (96 atoms, 16 k-points): 27 to 69 s each on 16 vCPUs (AMD EPYC), summing to 30 min.", "r²SCAN DFPT permittivity and Born charges with their ground state (24 atoms, 32 k-points, further k-points of its own for the field's response): 28 s on 16 vCPUs (AMD EPYC).", "phonopy, phonon spectrum and thermal properties from given force constants (24 atoms): 4 s on 4 vCPUs (AMD EPYC).", "phonopy, phonon density of states from given force constants (24 atoms): 2 s on 4 vCPUs (AMD EPYC).", "phonopy, phonon dispersion from given force constants (24 atoms): 2 s on 4 vCPUs (AMD EPYC).", "Together these used 17 vCPU-hours."]}}